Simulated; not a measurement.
{"formula": "Sr3Cd8Ge4", "space_group": "I4/mmm", "property": "plasma frequency and Fermi velocity", "method": {"name": "r²SCAN", "program": "The DFT code and BoltzTraP2 26.3.1", "known_error": "In our tests on 28 metals, its plasma frequencies missed the measured ones by 13% in the median and were mostly too high, most of all in the magnets Fe and FeSn, at 1.7 and 2.6 times the measured."}, "notes": ["BoltzTraP2 interpolated the bands from 1003 irreducible k-points. The sums over the Fermi surface are at 300 K, without spin–orbit coupling. The plasma frequency is Drude's, unscreened. All electrons are taken to have one mean free path λ, which isn't calculated. Correlations that make electrons heavier are left out."], "values": {"plasma_frequency_eV": 3.91, "rms_fermi_velocity_1e5_m_per_s": 8.17, "resistivity_times_mean_free_path_1e-16_ohm_m2": 27.5, "lowest_plasma_frequency_eV": 1.79, "highest_plasma_frequency_eV": 4.61, "resistivity_times_mean_free_path_along_best_axis_1e-16_ohm_m2": 19.9, "resistivity_times_mean_free_path_along_worst_axis_1e-16_ohm_m2": 117}, "structure": {"cell": {"a": 4.516, "c": 35.941}, "sites": [["Sr", "2a", 0, 0, 0], ["Sr", "4e", 0, 0, 0.3291], ["Cd", "4d", 0, 0.5, 0.25], ["Cd", "4e", 0, 0, 0.1303], ["Cd", "8g", 0, 0.5, 0.0816], ["Ge", "4e", 0, 0, 0.2039], ["Ge", "4e", 0, 0, 0.4651]], "relaxed_in": "r²SCAN", "starting_structure": "a calculated one from the Open Quantum Materials Database"}, "ground_state": {"method": "r²SCAN", "program": "dft", "energy_above_hull_meV_per_atom": 0, "magnetic_order": "none"}, "notes_on_the_results": {"notes": ["The plasma frequency is 4.61 eV in the ab plane and 1.79 along c, with a root mean square of 3.91. On their own k-mesh, these sums have 0.21 states per eV and atom at the Fermi level.", "The resistivity times λ is 19.9 × 10⁻¹⁶ Ω m² in the ab plane and 117 along c, with a harmonic mean of 27.5."]}, "run_times": {"this_property": ["r²SCAN single point with band energies, 9 runs (15 atoms, 144 k-points): from 13 s (bands at 30 k-points) to 92 s (bands at 1,003 k-points) on 16 vCPUs (AMD EPYC), summing to 7.5 min.", "BoltzTraP2, band interpolation and Boltzmann transport, 5 runs (15 atoms, 7 bands): from 4 s (72 irreducible k-points) to 13 s (1,003 irreducible k-points) on 4 vCPUs (AMD EPYC), summing to 33 s.", "Together these used 2.0 vCPU-hours."]}}